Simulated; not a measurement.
{"formula": "La3AgSiS7", "space_group": "P6_3", "property": "point defect", "of": {"defect": "La vacancy"}, "method": {"name": "HSE06 supercell at one k-point, with the atoms held where r²SCAN left them after a search in PBEsol, and corrected for its size", "program": "VASP 6.6.1, with our DFT code for the band gap and the permittivities, and pydefect 0.10.1 for the correction", "known_error": "This sort of defect wasn't checked systematically, but donors' levels deeper than 0.1 eV were 0.3 eV from measured ones on average, and anion vacancies' 0.5 eV; it binds localised holes less deeply than our study in r²SCAN, by up to 2 eV in the widest gaps."}, "notes": ["Charges from +3 to −3 were calculated, in a supercell of 48 atoms whose images lie 10.5 Å apart. There, at one mean-value k-point, away from Γ, VASP relaxed 62 defect structures with PBEsol, and then, with r²SCAN, the best at each charge that the defect held. A relaxation stops, often at its first step in the second functional, once it is predicted to gain under 4 meV more in the first or 8 meV in the second, and that gain is counted. One that runs out of steps may have up to 50 meV left. The size correction (after Kumagai and Oba) uses a static permittivity of 14.9 to 15.6 by axis.", "At a charge of −1 or above, the vacancy's holes can bond the anions around it in many ways. So further starting structures brought those anions together, or moved one towards the empty site. The most promising new structures, if any, were also relaxed in r²SCAN, and count where it finds them clearly lower. A still lower one isn't ruled out. Much of the conduction-band bottom lies on La, whose 4f levels r²SCAN misplaces, so the defect's levels are less sure than usual.", "Only the nearest neighbours are listed, so longer bonds may be left out.", "The remaining notes are on the crystal's structure and ground state.", "r²SCAN puts Cu's and Ag's filled d levels too high, so such a compound's gap is typically 0.6 to 1.1 eV too narrow, and can close."], "caution": "Some of these results are doubtful; see the notes after them.", "values": {"host_band_gap_eV": 2.8, "stable_charges": null, "transition_levels": [{"charges": "+3/+1", "above_valence_band_eV": null, "below_conduction_band_eV": null}, {"charges": "+1/-1", "above_valence_band_eV": null, "below_conduction_band_eV": null}, {"charges": "-1/-3", "above_valence_band_eV": 1.21, "below_conduction_band_eV": 1.59}]}, "structure": {"cell": {"a": 10.497, "c": 5.817}, "sites": [["Ag", "2a", 0, 0, 0], ["La", "6c", 0.121, 0.3596, 0.0363], ["Si", "2b", "1/3", "2/3", 0.6251], ["S", "2b", "1/3", "2/3", 0.2638], ["S", "6c", 0.0868, 0.2637, 0.5243], ["S", "6c", 0.1194, 0.5935, 0.7659]], "relaxed_in": "r²SCAN", "starting_structure": "a measured one from the Crystallography Open Database"}, "ground_state": {"method": "r²SCAN", "program": "our DFT code", "energy_above_hull_meV_per_atom": 0, "magnetic_order": "none"}, "notes_on_the_results": {"notes": ["VASP then ran HSE06 on five of the defect's structures and on the perfect cell, with the atoms held. Those are the states that were stable in r²SCAN or might become so, and the hybrid hasn't tested any other charge. The valence-band top is the perfect cell's highest level, moved by r²SCAN's step from its k-point to the true top, and the gap of 2.8 eV is HSE06's by our DFT code.", "As the Fermi level rises through the gap, the defect's charge seems to go from +3 to +1, then −1, then −3. (+3/+1) isn't settled: at a charge of +2, its electron might trap itself in so polar a crystal, and no distortion that would trap it was calculated. Whatever that state's energy, the charges +3 and +1 cross 0.35 eV above the valence-band top and 2.44 eV below the conduction-band bottom. The charge of +1 may not be stable at all, since the state at a charge of +2 may lie lower. (+1/−1) isn't settled: at a charge of 0, its hole might trap itself in so polar a crystal, and no distortion that would trap it was calculated. Whatever that state's energy, the charges +1 and −1 cross 0.99 eV above the valence-band top and 1.80 eV below the conduction-band bottom, so the acceptor level is at least that deep. The charge of +1 may not be stable at all, since the state at a charge of 0 may lie lower. (−1/−3) lies 1.21 eV above the valence-band top and 1.59 eV below the conduction-band bottom. It takes more than one electron at once (negative U), and there the charge −2 lies 0.17 eV higher.", "Counting from the valence-band top, the study from r²SCAN's energies, in the same gap, has (+3/+1) unsettled at 0.28 eV; (+1/−2) unsettled at 0.93 eV; (−2/−3) at 1.29 eV. That study's energy at a charge of −2 isn't plain r²SCAN's, whose self-interaction tends to spread a carrier. The trapped hole's energy is taken from its orbital, as calculated in the same structure without that carrier.", "At a charge of −3, its 8 nearest S (at first 2.92 to 3.15 Å away) move by up to 0.2 Å outwards, and its nearest Ag (at first 3.33 Å away) moves about 0.2 Å inwards. At a charge of −1, one S atom nearby moves 1.4 Å towards the site, and then has 1 S at 2.10 Å and 1 Si at 2.21 Å. At a charge of +1, one S atom nearby moves 1.8 Å towards the site, and then has 2 S at 2.08 to 2.11 Å. At a charge of +3, one S atom nearby moves 1.8 Å towards the site, and then has 2 S at 2.08 to 2.11 Å, while one other S atom moves 0.9 Å, and 5 atoms have between them formed 3 S–S bonds of 2.08 to 2.11 Å.", "With self-interaction taken out, the study in r²SCAN traps a hole 1.29 eV from the valence-band top, at a charge of −2. Methods can differ by half an eV or more on such a carrier, even on one structure.", "HSE06 often makes so wide a gap too narrow, by a few tenths of an eV or, in the widest, by over 2 eV, so levels may lie further from one edge or both than is given, and one just inside the true gap may be missed."]}, "run_times": {"this_property": ["Our DFT code, r²SCAN single point (24 atoms, 36 k-points): 22 s on 4 vCPUs (AMD EPYC).", "Our DFT code, HSE06 single point with band energies (24 atoms, 36 k-points, bands at 2 k-points): 3.0 min on 32 vCPUs (AMD EPYC).", "Our DFT code, r²SCAN single point with band energies (24 atoms, 45 k-points, bands at 4 k-points): 31 s on 4 vCPUs (AMD EPYC).", "Our DFT code, r²SCAN DFPT Γ-point phonons, permittivity and Born charges with their ground state (24 atoms, 45 k-points, further k-points of its own for the field's response): 2.6 min on 16 vCPUs (AMD EPYC).", "pydefect, finite-size charge corrections, 82 runs: 2 to 5 s each on 4 vCPUs, summing to 3.1 min.", "Its runs, timed or not, include those on the perfect crystal, and the semilocal search for the defect's structures."]}}